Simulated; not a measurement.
{"formula": "FeSb2O4", "space_group": "P4_2/mbc", "property": "the optical frequencies, with the atoms that move in each", "method": {"name": "lattice dynamics at Γ, starting from the crystal as relaxed in HSE06", "program": "our DFT code", "as_run": ["Our DFT code calculated the vibrations at Γ by perturbation theory in HSE06, for the relaxed crystal, in its magnetic order. The force constants come from a coarser k-mesh than usual, on which soft polar vibrations come out too soft."], "in_general": "The harmonic frequencies at the zone centre of the primitive cell are calculated in the ground state's own method and magnetic order, for a metal or an insulator. They leave out the longitudinal shift, anharmonicity and the rest of the zone, so they can't show that a crystal is stable. Against 15 or more crystals' measurements, r²SCAN's and HSE06's highest frequency was typically 2 or 3% off, more if soft. Our DFT code gives the force constants, or VASP the forces on displaced atoms, from which our own scripts take them. The scripts impose the crystal's symmetry and the acoustic sum rule, and find the modes."}, "notes": ["Our DFT code calculated the vibrations at Γ by perturbation theory in HSE06, for the relaxed crystal, in its magnetic order. The force constants come from a coarser k-mesh than usual, on which soft polar vibrations come out too soft."], "caution": "Some of these results are doubtful; see the notes after them.", "values": {"lowest_optical_vibration_at_Γ_in_cm⁻¹": null, "highest_vibration_at_Γ_without_the_longitudinal_shift_in_cm⁻¹": null}, "structure": {"cell": {"a": 8.712, "c": 5.921}, "sites": [["Fe", "4d", 0, 0.5, 0.25], ["Sb", "8h", 0.1667, 0.1779, 0], ["O", "8g", 0.1805, 0.6805, 0.25], ["O", "8h", 0.1375, 0.398, 0]], "relaxed_in": "HSE06", "starting_structure": "a measured one from the Crystallography Open Database"}, "notes_on_the_results": {"notes": ["This tool's values are printed only as calculated, and are too unsure to count as results. It has a soft vibration that may be polar, which may need a finer k-mesh than is used for a cell of this size.", "Optical vibrations at Γ in cm⁻¹, each with the element that has the largest share of its kinetic energy: 108i (×2, 93% O), 47 (×2, 89% Sb), 50 (80% Sb), 56 (79% Sb), 72 (82% Sb), 75 (×2, 47% Sb), 78 (×2, 80% Sb), 86 (82% Sb), 92 (47% O), 107 (51% O), 110 (86% Sb), 118 (83% Sb), 121 (92% Sb), 133 (×2, 51% Fe), 135 (×2, 52% Sb), 138 (×2, 52% Sb), 142 (60% O), 158 (69% Sb), 172 (63% O), 173 (82% Sb), 180 (×2, 69% O), 183 (84% Sb), 187 (65% O), 193 (×2, 76% Fe), 196 (91% Sb), 211 (64% Fe), 219 (×2, 52% Fe), 226 (×2, 49% Fe), 243 (×2, 59% O), 254 (84% O), 284 (54% Fe), 303 (79% O), 304 (73% O), 305 (79% O), 321 (×2, 86% O), 342 (×2, 48% O), 343 (64% O), 356 (82% O), 378 (86% O), 387 (84% O), 404 (×2, 87% O), 437 (100% O), 465 (×2, 96% O), 465 (×2, 86% O), 467 (88% O), 477 (91% O), 509 (98% O), 522 (91% O), 566 (×2, 92% O), 570 (×2, 92% O), 574 (93% O), 574 (93% O), 605 (92% O), 627 (94% O), 636 (×2, 92% O), 682 (94% O), 705 (94% O), 709 (×2, 94% O), 722 (92% O), 748 (93% O). In a polar crystal these are the transverse frequencies.", "An imaginary frequency means that in HSE06 the crystal would distort along that vibration. Moving the atoms along the vibration at 108i cm⁻¹ would lower the space group to C2/c or P2_1/c, or further, depending on how its components are combined.", "By site, the lowest vibration's kinetic energy is 66% O2 and 27% O1.", "With an imaginary vibration, no element's frequency in step with its copies is given, nor the root mean square of all."]}, "run_times": {"this_calculation": ["Our DFT code, HSE06 DFPT Γ-point phonons with their ground state (28 atoms, 8 k-points, spin-polarised): 68 min on 32 vCPUs (AMD EPYC)."]}}